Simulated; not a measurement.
{"formula": "Ge(SO3)2", "space_group": "P2_1/c", "property": "point defect", "of": {"defect": "As on Ge's site"}, "method": {"name": "r²SCAN supercell at one k-point, searched from several starting structures in PBEsol, corrected for its size, and set against HSE06's band edges", "program": "VASP 6.6.1, with our DFT code for the band edges and the permittivity, and pydefect 0.10.1 for the correction"}, "notes": ["Charges from +1 to −1 were calculated, in a supercell of 72 atoms whose images lie 9.8 Å apart. There, at one mean-value k-point, away from Γ, VASP relaxed eleven defect structures with PBEsol, and then, with r²SCAN, the best at each charge that the defect held. A relaxation stops, often at its first step in the second functional, once it is predicted to gain under 4 meV more in the first or 8 meV in the second, and that gain is counted. One that runs out of steps may have up to 50 meV left. The size correction (after Kumagai and Oba) uses a static permittivity of 6.0 to 8.7 by axis.", "The remaining notes are on the crystal's structure and ground state.", "The gap in r²SCAN is typically 20 to 30% too narrow, by our tests."], "caution": "Some of these results are doubtful; see the notes after them.", "structure": {"cell": {"a": 4.907, "b": 6.643, "c": 8.67, "beta": 123.88}, "sites": [["Ge", "2a", 0, 0, 0], ["S", "4e", 0.32, 0.1866, 0.8086], ["O", "4e", 0.206, 0.0934, 0.2457], ["O", "4e", 0.2771, 0.1717, 0.9733], ["O", "4e", 0.3035, 0.7152, 0.5857]], "relaxed_in": "r²SCAN", "starting_structure": "a guess, made by putting other elements into another crystal's structure, and relaxing or resizing it with learned potentials"}, "values": {"host_band_gap_eV": 5.07, "stable_charges": [1, -1], "transition_levels": [{"charges": "+1/-1", "above_valence_band_eV": 2.84, "below_conduction_band_eV": 2.23}], "formation_energy_with_fermi_level_at_valence_band_top_eV": {"+1": -0.99, "0": 2.0, "-1": 4.68}, "formation_energy_with_fermi_level_in_mid_gap_eV": 1.54, "growth_for_these_energies": {"favours_the_defect": "most", "chemical_potentials_from_elements_at_0_K_eV": {"As": -0.92, "Ge": -2.19}, "in_equilibrium_with": ["the phases into which the crystal would decompose, in its place", "elemental S", "solid GeO₂ from the Materials Project", "solid Ge(SO₄)₂ from our own calculations", "solid As₂SO₆ from the Materials Project"]}, "capture_of_a_carrier": {"charge_before": -1, "captures": "hole", "zero_phonon_line_eV": 2.68, "relaxation_energy_eV": 1.13, "mean_phonon_energy_meV": 71, "huang_rhys_factor": 15.8, "classical_barrier_to_nonradiative_capture_eV": 0.53, "emission_peak_if_radiative_eV": 1.55, "emission_width_at_300_K_eV": 0.71}}, "ground_state": {"method": "r²SCAN", "program": "our DFT code", "energy_above_hull_meV_per_atom": 32, "magnetic_order": "none"}, "notes_on_the_results": {"notes": ["Aligned by the mean electrostatic potential, HSE06's valence-band top lies 0.72 eV below r²SCAN's, and its conduction-band bottom 0.35 eV above r²SCAN's, whose gap is 4.00 eV with the supercell's settings. Unless it is said below, a deep level stays put while those edges move, so its depth changes by that edge's shift.", "The level (+1/−1) takes more than one electron at once (negative U), and there the charge 0 lies 0.16 eV higher.", "At a charge of +1, it has 6 O at 1.85 Å, where Ge had 6 O at 1.89 Å. At a charge of −1, it has 6 O at 2.09 to 2.14 Å, where Ge had 6 O at 1.89 Å.", "These energies put the crystal 32 meV per atom above its competing phases of other formulas, so it is taken as level with them, which narrows the chemical potentials' range or fixes them.", "At a charge of −1 the defect can capture a hole from the valence-band top, which frees 2.68 eV. The atoms then move, by 2.4 amu^½ Å in mass-weighted distance, and give 1.13 eV to phonons, so the emission peaks at 1.55 eV. Of that relaxation, 0.35 eV is the correction for the cell's size, mostly for the ions' polarisation beyond it. The motion and its forces are only those within the cell. By the forces that set off that motion, the phonons' mean energy is 71 meV, and so the Huang–Rhys factor is 16. That makes the band 0.67 eV wide at half its height in the cold, and 0.71 eV at 300 K. The two states' parabolas cross 0.53 eV up, which is the classical barrier to capture without light. Any error in HSE06's gap passes into these energies. This capture is at the level (0/−1), 2.68 eV above the valence-band top and 2.39 eV below the conduction-band bottom. That isn't among the levels above, since the state at a charge of 0 misses being stable by 0.16 eV where it comes nearest. In that state, with one unpaired electron, it has 6 O at 1.97 to 2.00 Å, where Ge had 6 O at 1.89 Å. Stiff modes rule the phonons' mean energy, so the Huang–Rhys factor is a lower bound. The hole is taken from its band's edge, though by this method it first traps itself in this crystal, by 1.32 eV, which would lower the zero-phonon line by as much. In our tests in GaN, this method's emission peaks were 0.15 to 0.9 eV too low.", "O₂ is taken as no richer than at 1000 K and 1 bar, and all else is at 0 K. With the Fermi level less than 0.99 eV above the valence-band top, or less than 0.39 eV below the conduction-band bottom, its energy is below zero, so it would form until it had pushed the Fermi level back.", "Only the nearest neighbours are listed, so longer bonds may be left out. HSE06 often makes so wide a gap too narrow, by a few tenths of an eV or, in the widest, by over 2 eV, so levels may lie further from one edge or both than is given, and one just inside the true gap may be missed. The edges' error also passes into the formation energies of charged states, and of those with a shallow or localised carrier."], "on_the_method": {"known_error": "Twenty donors' levels were 0.15 eV from measured ones on average, but the seven deeper than 0.1 eV were 0.4 off and the worst 1.4; formation energies were 0.5 eV off for Schottky and Frenkel pairs, nearly all in halides, and a like calculation of neutral oxygen vacancies was 0.8 eV off."}}, "run_times": {"this_property": ["Our DFT code, r²SCAN single point (18 atoms, 48 k-points): 13 s on 4 vCPUs (Intel Xeon).", "Our DFT code, HSE06 single point with band energies (18 atoms, 24 k-points, bands at 1 k-point): 39 s on 16 vCPUs (AMD EPYC).", "Our DFT code, r²SCAN single point with band energies (18 atoms, 72 k-points, bands at 4 k-points): 13 s on 4 vCPUs (AMD EPYC).", "Our DFT code, r²SCAN DFPT Γ-point phonons, permittivity and Born charges with their ground state (18 atoms, 48 k-points, further k-points of its own for the field's response): 35 s on 16 vCPUs (AMD EPYC).", "pydefect, finite-size charge corrections, 11 runs: 2 to 3 s each on 4 vCPUs (AMD EPYC), summing to 29 s.", "Its runs, timed or not, include those on the perfect crystal, and any on an element, but not those behind its hull of competing phases."]}}